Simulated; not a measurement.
{"property": "formation energy and charge levels of a defect in a 2D semiconductor or insulator", "host": "monolayer WSe₂ (2H)", "formula": "WSe2", "defect": "an adatom of Si", "symbol": "Si_ad", "series": ["Adatoms on monolayer WSe₂, with what is put in changing", "Monolayers with Si as an adatom, with the host changing"], "method": "Plane-wave PAW DFT in our DFT code, on a free-standing monolayer that repeats only in its plane, with no symmetry and no vibrations. r²SCAN+rVV10 made 88 rough relaxations in a cell of 48 sites at one k-point, from different sites, remade bonds, random moves and net spins, and from the lowest neutral shapes among 120 relaxations in the learned potential PET-MAD and in another. r²SCAN+rVV10 relaxed the lowest few at each charge in the main cell of 108 sites at Γ, and HSE06, which has no dispersion here, relaxed the lowest few of those, and each charge's shape at the next. r²SCAN+rVV10 also tried HSE06's lowest. rev-vdW-DF2 relaxed only r²SCAN+rVV10's lowest, or failing that HSE06's. Each of these three functionals has its own lattice, which is held. Forces were brought under 0.025 eV/Å. The charges from −2 to +2 were tried. The screened hybrid is a single point on HSE06's structure. It is r²SCAN with a share of exact exchange that follows the sheet's calculated screening, from 6% at short range to 100% at long range. Spin–orbit coupling is only in the values that name it, which are single points with any moment along the normal. Each listed charge's lowest state in the main cell was tested by our DFT code's search for lower electronic states. A charged cell is corrected to a lone defect by our own form of the dielectric-slab correction (after Komsa and others, Phys. Rev. X 4, 031044), with r²SCAN+rVV10's static polarisabilities and the far atoms' potentials.", "lab_check_and_known_error": "This kind missed its lab check for levels, sites and ionisation energies, and passed it for the type of doping. The levels were measured by tunnelling in Mo and W dichalcogenides on substrates, while these sheets are free, and are themselves uncertain by 0.1 to 0.35 eV. With spin–orbit shifts added, HSE06's one-electron levels missed 21 measured depths by 0.30 eV on average (14% of the gap, against a mark of 10%), mostly by being shallower, and ordered 87% of clearly different pairs rightly. Its charge transition levels missed 12 by 0.29 eV (15%), the screened hybrid's by 0.27 (14%), and both ordered only 55% rightly. HSE06 had the measured type of doping in 24 of 26 cases, and the site, shape or spin in 10 of 14, some of them measured on thicker crystals, and two hosts' ionisation energies missed by 3% on average. Before doubtful measurements were set aside those were 25 of 29, 10 of 15 and, for three hosts, 6%. No formation energy was checked against a measurement. In r²SCAN+rVV10, and mostly in Mo and W dichalcogenides, a cell about twice as large moved formation energies and levels by 0.02 eV on average (under 1% of the mean energy or gap), though a shallow carrier's can move by 0.2. In that functional VASP repeated 49 formation energies to 0.02 eV on average (0.7% of their mean size), and 99 levels to under 0.01 eV (0.3% of the gap). In 59 cases from across this kind, a search with three times the starts found an HSE06 state that was over 0.1 eV lower (4% of a typical gap) at 10 of 195 charges, by up to 0.85 eV, though at none in a Mo or W dichalcogenide.", "definitions": "A defect counts as named while its guests stay near their sites and no other atom leaves its own by most of a bond. Other defects of the same atoms, such as swaps, weren't searched in full. Charge transition levels are thermodynamic, between the lowest shapes and spins found at each charge, and include the weakly screened energy of charging a sheet in vacuum. Of the band gaps, only the screened hybrid's and G₀W₀'s have that energy too, so a level just beyond another method's edge (a negative depth) can be inside a free sheet's gap. The screened hybrid's depths can be a few tenths of an eV too large, as its gap is mostly wider than G₀W₀'s and lacks spin–orbit coupling. A substrate or a dielectric would narrow the gap, and make donors and acceptors shallower. A carrier spreads over the cell if its mean weight on the outer half of the atoms is over 60% of that on all. A charge that is only such a carrier isn't counted, and a method that doesn't hold a charge has no value for its levels. A defect that is positive at mid-gap acts as a donor, and one that is negative as an acceptor, while a neutral one may still be a deep trap. There two charges are given where a level lies within 0.1 eV, and a neutral defect's spread carrier counts as given up. The screening length is 2π times the in-plane polarisability. One-electron levels are Kohn–Sham eigenvalues above that method's valence band, aligned by the far atoms with no charge correction. They're among the ten bands on either side of the last filled one, less those that spread over the cell. Without spin or spin–orbit coupling each holds two electrons. HSE06's solid reservoirs have r²SCAN+rVV10's cells, which are scaled to its own minimum unless they hold layers, chains or molecules. In a limit that is rich in one of the host's elements, the monolayer sets the other's, and no further compound is considered. A method in which the monolayer is unstable against its elements has no such limits. Heights count from the bent sheet, and nearest atoms are in Å from the defect's middle, with z along the normal. Moments are Hirshfeld's. A small v is a vacancy.", "notes": ["In HSE06 the level to the charge -2 lies well inside the conduction band, and isn't listed.", "In HSE06 the charge +2 is stable over less than 0.15 eV, which is within the method's error.", "In the screened hybrid the charge -1 is stable over less than 0.15 eV, which is within the method's error."], "host_values": {"lattice_constants_Å": {"HSE06": [3.287], "r²SCAN+rVV10": [3.299], "rev-vdW-DF2": [3.304]}, "bonds_in_HSE06_Å": {"W–Se": [2.52]}, "band_gap_eV": {"HSE06": 2.08, "screened hybrid": 2.58, "r²SCAN+rVV10": 1.7, "rev-vdW-DF2": 1.6, "r²SCAN+rVV10 with spin–orbit coupling": 1.41, "G₀W₀ from r²SCAN, on HSE06's structure": 2.35}, "valence_band_from_the_vacuum_eV": {"HSE06": -5.47, "screened hybrid": -5.77, "r²SCAN+rVV10": -5.34, "rev-vdW-DF2": -5.31, "r²SCAN+rVV10 with spin–orbit coupling": -5.09}, "static_screening_length_in_r²SCAN+rVV10_Å": 44.1, "formation_energy_eV_per_formula_unit": {"HSE06": -1.94, "r²SCAN+rVV10": -1.62, "rev-vdW-DF2": -1.48}}, "formation_energy_when_neutral_eV": {"from diamond-structure Si": {"HSE06": 3.68, "r²SCAN+rVV10": 3.61, "rev-vdW-DF2": 3.43}}, "energy_released_as_the_free_neutral_atom_joins_the_sheet_eV": {"HSE06": 0.89, "r²SCAN+rVV10": 1.2, "rev-vdW-DF2": 1.2}, "charge_with_the_Fermi_level_at_mid_gap": {"HSE06": "0", "screened hybrid": "0", "r²SCAN+rVV10": "0", "rev-vdW-DF2": "0"}, "charges_stable_within_the_gap": {"HSE06": [2, 1, 0], "screened hybrid": [2, 1, 0, -1]}, "charge_transition_levels": [{"transition": "(+2/+1)", "from_the_vacuum_eV": {"HSE06": -5.34, "screened hybrid": -5.39, "r²SCAN+rVV10": -5.4, "rev-vdW-DF2": -5.44, "r²SCAN+rVV10 with spin–orbit coupling": -5.38}, "above_the_valence_band_eV": {"HSE06": 0.13, "screened hybrid": 0.37, "r²SCAN+rVV10": -0.06, "rev-vdW-DF2": -0.13, "r²SCAN+rVV10 with spin–orbit coupling": -0.29}, "below_the_conduction_band_eV": {"HSE06": 1.95, "screened hybrid": 2.2, "r²SCAN+rVV10": 1.76, "rev-vdW-DF2": 1.72, "r²SCAN+rVV10 with spin–orbit coupling": 1.71}}, {"transition": "(+1/0)", "from_the_vacuum_eV": {"HSE06": -4.79, "screened hybrid": -4.88, "r²SCAN+rVV10": -4.88, "rev-vdW-DF2": -4.85, "r²SCAN+rVV10 with spin–orbit coupling": -4.87}, "above_the_valence_band_eV": {"HSE06": 0.69, "screened hybrid": 0.89, "r²SCAN+rVV10": 0.46, "rev-vdW-DF2": 0.46, "r²SCAN+rVV10 with spin–orbit coupling": 0.22}, "below_the_conduction_band_eV": {"HSE06": 1.39, "screened hybrid": 1.69, "r²SCAN+rVV10": 1.24, "rev-vdW-DF2": 1.14, "r²SCAN+rVV10 with spin–orbit coupling": 1.19}}, {"transition": "(0/-1)", "caution": "Some of these results are doubtful; see the notes after them.", "from_the_vacuum_eV": {"HSE06": -3.11, "screened hybrid": -3.2, "r²SCAN+rVV10": -3.3, "rev-vdW-DF2": -3.52, "r²SCAN+rVV10 with spin–orbit coupling": -3.33}, "above_the_valence_band_eV": {"HSE06": 2.36, "screened hybrid": 2.57, "r²SCAN+rVV10": 2.05, "rev-vdW-DF2": 1.79, "r²SCAN+rVV10 with spin–orbit coupling": 1.76}, "below_the_conduction_band_eV": {"HSE06": -0.29, "screened hybrid": 0.01, "r²SCAN+rVV10": -0.34, "rev-vdW-DF2": -0.19, "r²SCAN+rVV10 with spin–orbit coupling": -0.35}, "notes_on_the_results": {"caution": ["At the charge -1 the carrier is lower when spread over the cell in HSE06 and r²SCAN+rVV10, where a higher state that holds it is counted."]}}], "agreement_of_the_methods": "HSE06, r²SCAN+rVV10 and rev-vdW-DF2 agree on the sign of the formation energy from the elements, and span 0.25 eV, or 7% of the largest. HSE06, screened hybrid, r²SCAN+rVV10 and rev-vdW-DF2 agree on its charge at mid-gap. From the vacuum, the 4 functionals' (+2/+1) levels span 0.10 eV, or 5% of HSE06's gap. From the vacuum, the 4 functionals' (+1/0) levels span 0.09 eV, or 4% of HSE06's gap. From the vacuum, the 4 functionals' (0/-1) levels span 0.41 eV, or 20% of HSE06's gap.", "states": [{"charge": 2, "method": "HSE06", "net_spin_μB": 0, "structure": "One Si lies 1.37 Å beyond the sheet's outer plane of atoms, in line with a site of W along the normal, with 3 Se at 2.43 Å and 1 W at 2.94 Å.", "Bader_charges_e": ["Si +1.03"], "one_electron_levels_in_the_gap_eV": {"HSE06": ["1.60 (×2): empty, 42% on W, 34% on Se, 24% on Si", "1.85: empty, 79% on W, 20% on Se", "1.96 (×2): empty, 54% on W, 44% on Se"], "r²SCAN+rVV10 with spin–orbit coupling": ["0.91 (×2): empty", "1.03 (×2): empty", "1.21 (×4): empty", "1.38 (×2): empty"]}, "charge_correction_eV": 3.1, "nearest_atoms": ["Si 0.00 0.00 3.10", "Se -1.77 -1.02 1.77", "Se 0.00 2.04 1.77", "Se 1.76 -1.02 1.77", "W 0.00 0.00 0.16"]}, {"charge": 1, "method": "HSE06", "net_spin_μB": 1, "structure": "One Si lies 1.78 Å beyond the sheet's outer plane of atoms, bridging two atoms, with 2 Se at 2.46 Å.", "largest_moments_μB": ["Si 0.63"], "Bader_charges_e": ["Si +0.69"], "one_electron_levels_in_the_gap_eV": {"HSE06": ["0.25: up, filled, 50% on Si, 27% on W, 24% on Se", "1.79: up, empty, 45% on W, 28% on Se, 27% on Si", "2.04: up, empty, 44% on W, 36% on Se, 20% on Si", "1.68: down, empty, 37% on W, 32% on Se, 31% on Si", "1.93: down, empty, 53% on W, 28% on Se, 20% on Si"], "r²SCAN+rVV10 with spin–orbit coupling": ["0.08: filled", "1.07: empty", "1.14: empty", "1.27: empty"]}, "charge_correction_eV": 0.8, "nearest_atoms": ["Si 0.00 0.00 3.47", "Se 0.57 1.62 1.71", "Se -1.12 -1.30 1.71", "Se 2.27 -1.31 1.70", "W 0.60 -0.35 0.07", "Se -2.74 1.58 1.70"]}, {"charge": 0, "method": "HSE06", "net_spin_μB": 2, "structure": "One Si lies 2.35 Å beyond the sheet's outer plane of atoms, in line with a site of Se along the normal, with 1 Se at 2.38 Å.", "largest_moments_μB": ["Si 1.41", "Se 0.13", "W 0.10", "W 0.10", "W 0.10"], "Bader_charges_e": ["Si +0.23"], "one_electron_levels_in_the_gap_eV": {"HSE06": ["0.59 (×2): up, filled, 68% on Si, 17% on Se, 15% on W"], "r²SCAN+rVV10 with spin–orbit coupling": ["0.33 (×2): filled"]}, "nearest_atoms": ["Si 0.00 0.00 4.01", "Se 0.00 0.00 1.63", "Se -1.65 2.85 1.67", "Se 1.65 2.85 1.67", "Se -3.29 0.00 1.67", "Se 3.29 0.00 1.67", "Se -1.64 -2.85 1.67", "Se 1.64 -2.85 1.67"], "next_states_found": [{"higher_by_eV": {"HSE06": 0.4}, "net_spin_μB": 0, "structure": "One Si lies 1.84 Å beyond the sheet's outer plane of atoms, bridging two atoms, with 2 Se at 2.43 Å."}]}, {"charge": -1, "method": "HSE06", "net_spin_μB": 1, "structure": "One Si lies 2.29 Å beyond the sheet's outer plane of atoms, in line with a site of Se along the normal, with 1 Se at 2.29 Å.", "largest_moments_μB": ["Si 0.97", "W 0.11", "Se 0.07", "W -0.07", "W -0.06"], "Bader_charges_e": ["Si +0.19"], "one_electron_levels_in_the_gap_eV": {"HSE06": ["0.94: up, filled, 63% on Si, 19% on Se, 18% on W", "1.24: up, filled, 58% on Si, 22% on Se, 21% on W", "1.77: down, filled, 40% on W, 34% on Se, 25% on Si"], "r²SCAN+rVV10 with spin–orbit coupling": ["0.57: filled", "0.85: filled", "1.30: filled"]}, "charge_correction_eV": 0.84, "nearest_atoms": ["Si 0.00 0.00 3.94", "Se -0.16 -0.10 1.66", "Se 1.47 2.73 1.67", "Se 3.11 -0.11 1.67", "Se -1.80 2.72 1.68", "Se 1.46 -2.94 1.68"]}], "lowest_neutral_shapes_of_the_search": [{"method": "r²SCAN+rVV10, roughly, in the small cell", "above_the_lowest_eV": 0.0, "net_spin_μB": 2, "structure": "One Si lies 2.34 Å beyond the sheet's outer plane of atoms, in line with a site of Se along the normal, with 1 Se at 2.36 Å."}, {"method": "r²SCAN+rVV10, roughly, in the small cell", "above_the_lowest_eV": 0.4, "net_spin_μB": 0, "structure": "One Si lies 1.82 Å beyond the sheet's outer plane of atoms, bridging two atoms, with 2 Se at 2.41 and 2.43 Å."}], "run_times": ["r²SCAN+rVV10 single point in our DFT code (48 atoms): 18 s on 4 vCPUs (AMD EPYC).", "r²SCAN+rVV10 rough relaxations of the search, up to eight in turn, in our DFT code, 16 runs (49 atoms): 57 to 6,174 s each on 4 vCPUs (AMD EPYC, Intel Xeon).", "relaxations with a learned potential, and not DFT (49 atoms): 10 s on one shared H100.", "relaxations with the learned potential PET-MAD, and not DFT (49 atoms): 114 s on 16 vCPUs (AMD EPYC).", "r²SCAN+rVV10 single point in our DFT code, 7 runs (108 to 109 atoms): 36 to 372 s each on 16 vCPUs (AMD EPYC, Intel Xeon).", "r²SCAN+rVV10 relaxation in our DFT code, 10 runs (109 atoms): 73 to 845 s each on 16 vCPUs (AMD EPYC, Intel Xeon).", "HSE06 single point in our DFT code (108 atoms): 14 s on one H200.", "HSE06 relaxation in our DFT code, 10 runs (109 atoms): 16 to 45 s each on one H200.", "HSE06 relaxation in our DFT code, 3 runs (109 atoms): 347 to 1,505 s each on 16 vCPUs (AMD EPYC, Intel Xeon).", "HSE06 search for a lower electronic state in our DFT code, 4 runs (109 atoms): 38 to 57 s each on one H200.", "r²SCAN+rVV10 search for a lower electronic state in our DFT code, 5 runs (109 atoms): 216 to 3,325 s each on 16 vCPUs (AMD EPYC, Intel Xeon).", "screened hybrid single point in our DFT code (108 atoms): 24 s on one H100.", "screened hybrid single point with a search for a lower electronic state in our DFT code, 4 runs (109 atoms): 43 to 151 s each on one H200.", "rev-vdW-DF2 single point in our DFT code (108 atoms): 27 s on 16 vCPUs (AMD EPYC).", "rev-vdW-DF2 relaxation with a search for a lower electronic state in our DFT code, 5 runs (109 atoms): 85 to 498 s each on 16 vCPUs (AMD EPYC, Intel Xeon).", "r²SCAN+rVV10 spin–orbit single point in our DFT code (108 atoms): 14 s on one H100.", "r²SCAN+rVV10 spin–orbit single point with a search for a lower electronic state in our DFT code, 4 runs (109 atoms): 22 to 45 s each on one H200.", "HSE06 search for a lower electronic state in our DFT code (109 atoms): 3,065 s on 32 vCPUs (Intel Xeon).", "screened hybrid single point with a search for a lower electronic state in our DFT code (109 atoms): 50 s on one H100.", "r²SCAN+rVV10 spin–orbit single point with a search for a lower electronic state in our DFT code (109 atoms): 21 s on one H100."]}